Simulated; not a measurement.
{"formula": "KGaPu2Cl8", "space_group": "P2/m", "property": "orbital make-up of the electronic states", "method": {"name": "r²SCAN+U (U = 1 eV on Pu), with Löwdin's projections of the states", "program": "dft", "known_error": "We haven't tested it with a U on an f shell, and without a U another choice of orbitals often changes a share by 10 to 60% of itself, and typically moves a centre by 0.1 eV, or by 0.3 for an early metal's d and 0.7 for a metal's p."}, "notes": ["The DFT code projects the states on free atoms' orbitals, made orthogonal by Löwdin's method, and our own script averages over energy, so counts and shares are approximate.", "A shell's centre is the mean energy of the middle 80% of its filled states, over all its element's atoms, and its marks are the means around their 10% and 90% points. Its count includes its share of the bonds, so a formally empty shell has one too.", "Energies are from the valence-band top, and states are counted down to −12 eV, or −17 for K 3p, Ga 4s, Ga 4p, Pu 6d and Cl 3p. A shell may have gaps between its marks, so its centre is a mean and needn't be a level. Weight in a distant band can pull a mark far out, and the centre too.", "The U lowers the filled states of the shell that it acts on and raises the empty ones, so these figures depend on its size.", "In reality the 5f states of Pu are much changed by spin–orbit coupling and by correlation, which are left out, so their figures are only a rough guide.", "The shares of the highest filled and the lowest empty state are means over any states that are degenerate with them. Those within 0.3 eV can differ, since a flatter band nearby can outweigh that state.", "The rest of the states lies in shells that aren't named, such as most elements' outer s, or in no orbital, as between the atoms. Most metals' empty p shells aren't projected on, so their neighbours' counts and shares take in part of that weight.", "The d shell of Pu is wide enough to take in part of the neighbours' states, so its weight in the filled states can be too high.", "The remaining notes are on the crystal's structure and ground state.", "With spin–orbit coupling a gap in r²SCAN+U is usually too narrow, so it needn't be nearer the real one than the gap without.", "r²SCAN+U can choose the wrong magnetic order, or give one to a crystal that really has none."], "caution": "The crystal's structure or ground state is in some doubt; see the notes after the results.", "structure": {"cell": {"a": 6.814, "b": 8.665, "c": 6.656, "beta": 93.15}, "sites": [["K", "1a", 0, 0, 0], ["Ga", "1b", 0, 0.5, 0], ["Pu", "2l", 0.5, 0.2523, 0.5], ["Cl", "2m", 0.2872, 0, 0.6353], ["Cl", "2n", 0.2851, 0.5, 0.6397], ["Cl", "4o", 0.2655, 0.2583, 0.165]], "relaxed_in": "r²SCAN+U (U = 1 eV on Pu)", "starting_structure": "a calculated one from the Alexandria database"}, "values": {"filled_shells": {"K 3p": {"electrons_per_atom": 6.0, "centre_eV": -12.35, "lower_mark_eV": -12.4, "upper_mark_eV": -12.3}, "Ga 4s": {"electrons_per_atom": 1.9, "centre_eV": -2.58, "lower_mark_eV": -4.6, "upper_mark_eV": -0.2}, "Ga 4p": {"electrons_per_atom": 0.7, "centre_eV": null, "lower_mark_eV": null, "upper_mark_eV": -2.1}, "Pu 6d": {"electrons_per_atom": 1.7, "centre_eV": null, "lower_mark_eV": null, "upper_mark_eV": -2.3}, "Pu 5f": {"electrons_per_atom": 5.2, "centre_eV": -0.53, "lower_mark_eV": -2.1, "upper_mark_eV": -0.1}, "Cl 3p": {"electrons_per_atom": 5.4, "centre_eV": -2.59, "lower_mark_eV": -3.7, "upper_mark_eV": -1.6}}, "shares_within_0.3_eV_of_the_valence_band_top_percent": {"Pu 5f": 82, "Cl 3p": 12, "Ga 4s": 5, "the rest": 1}, "shares_within_0.3_eV_of_the_conduction_band_bottom_percent": {"Pu 5f": 92, "Cl 3p": 6, "the rest": 1}, "shares_of_the_highest_filled_state_percent": {"Pu 5f": 52, "Cl 3p": 30, "Ga 4s": 14, "Pu 6d": 1, "the rest": 2}, "shares_of_the_lowest_empty_state_percent": {"Pu 5f": 94, "Cl 3p": 4, "the rest": 1}}, "ground_state": {"method": "r²SCAN+U", "program": "dft", "energy_above_hull_meV_per_atom": 98, "magnetic_order": "antiferromagnetic"}, "notes_on_the_results": {"notes": ["Part of Ga 4p lies far down, among the s bands, which pull its lower mark down to −14.5 eV, and can pull its centre too, which comes out at −4.68 eV, so neither is given as a value.", "Part of Pu 6d lies far down, among the s bands, which pull its lower mark down to −14.9 eV, and can pull its centre too, which comes out at −5.58 eV, so neither is given as a value.", "The highest energy at which K 3p holds most of the states is −12.29 eV, and the next band begins 7.50 eV above that.", "The remaining notes are on the crystal's structure and ground state.", "The ground state's moments on plutonium are the spins alone, without the orbital moments that spin–orbit coupling brings. The real moments on plutonium, and their order, may be quite different, or they may vanish.", "The electrons with a U may settle in several states, and this is the lowest that a search found in this cell."]}, "run_times": {"this_property": ["r²SCAN+U single point with density of states (24 atoms, 36 k-points, 252-point k-mesh for the density of states, spin-polarised): 1.9 min on 16 vCPUs (Intel Xeon)."]}}